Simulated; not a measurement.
{"formula": "La2CoRhN", "space_group": "P4/mmm", "property": "optical response and colour of a metal", "method": {"name": "r²SCAN", "program": "dft", "known_error": "In our tests on 21 metals, its reflectance near 633 nm missed the measured one by 4 percentage points in the median, but by 19 to 28 in copper, TiN and AuAl₂, and in an earlier test by 38 in VN."}, "notes": ["The spectrum is that of independent particles, without local fields or spin–orbit coupling. The free electrons' damping isn't calculated, but taken as 0.1 eV. The transitions between bands are smeared by 0.1 eV, and their lifetimes, which would smooth peaks and dips, are left out.", "A reflectance is a flat surface's at normal incidence, and the colour is that of its mirror reflection in daylight. They and ε are means over polarisations. The film is free-standing and has that mean ε, and the sunlight is AM1.5G. The sphere is far smaller than the wavelength, and a value for a range is a mean over photon energy.", "These are the figures of the magnetic order that is given, and can change much with that order. The plasma energy and colour can be far off if the moments are false. r²SCAN misplaces the f levels of La, so the transitions from or to them are unreliable.", "The lowest plasmon is taken as the first energy at which ε₁ rises through zero with an ε₂ under 2, or under 5 if that zero is sharp. The strongest peak of energy loss can lie far higher. Over 8 eV ε₁ often grazes zero, so the plasmon can be many eV wide, and another zero could have counted. Its energy hasn't been tested against measurement.", "The remaining notes are on the crystal's structure and ground state.", "r²SCAN can give a metal moments that are too large, or that the real one lacks, and can choose the wrong order.", "r²SCAN puts the magnetic metals Cr, Fe and Co too low in energy beside many of their compounds, so this crystal's energy above the hull may be too high."], "values": {"unscreened_plasma_energy_of_free_electrons_eV": 2.82, "least_unscreened_plasma_energy_over_polarisations_eV": 2.05, "polarisation_of_plasmon_and_onset": "along c", "lowest_plasmon_eV": 10.97, "interband_onset_eV": null, "reflectance_percent": {"450 nm": 49, "550 nm": 52, "633 nm": 55, "650 nm": 55}, "permittivity_at_633_nm": {"ε1": 0.35, "ε2": 22}, "interband_ε2": {"0.5 eV": 29, "0.75 eV": 45, "1 eV": 30, "1.25 eV": 25, "1.5 eV": 24, "2 eV": 21, "3 eV": 11, "5 eV": 7.9}, "colour_CIELAB": {"L*": 78, "a*": 0, "b*": 3, "C*": 3}, "sunlight_absorbed_by_an_opaque_piece_percent": 46, "daylight_through_a_10_nm_film_percent": 25, "width_of_hyperbolic_range_eV": 0.0, "absorption_of_a_small_sphere_in_water_um2_per_um3": {"400 to 700 nm": 18, "700 to 1350 nm": 5.0}, "mean_interband_ε2_from_800_to_2500_nm": 31}, "structure": {"cell": {"a": 5.154, "c": 3.653}, "sites": [["La", "2e", 0, 0.5, 0.5], ["Co", "1a", 0, 0, 0], ["Rh", "1c", 0.5, 0.5, 0], ["N", "1b", 0, 0, 0.5]], "relaxed_in": "r²SCAN", "starting_structure": "a calculated one from the Alexandria database"}, "ground_state": {"method": "r²SCAN", "program": "dft", "energy_above_hull_meV_per_atom": 168, "magnetic_order": "antiferromagnetic"}, "notes_on_the_results": {"notes": ["The free electrons' plasma energy is 2.82 eV (2.0 across c and 3.9 along c). The plasmon is given for light polarised along c, where the crystal conducts best. That polarisation's ε₁ first rises through zero at 0.92 eV, but with an ε₂ of 26 that is too damped to count as a plasmon. The lowest zero that is sharp, or has little loss, is the plasmon at 10.97 eV.", "Up to 8 eV, the mean ε₂ of the transitions between bands has a local peak of 46 at 0.7 eV. For light polarised along c, the ε₂ of the transitions between bands is already over 1 at 0.3 eV, the lowest energy that is looked at, so no onset is given. A clear window, in which it stays under 1 just above the plasmon, is looked for only where the plasmon lies under 5 eV.", "At 633 nm, by axis, ε is −0.29 + 22i across c and 1.6 + 20i along c. Depending on the polarisation, it reflects 56% across c and 53% along c, a contrast of 3 points.", "The absorption of a small sphere of it in water has no strong, clear peak between 0.5 and 5 eV, but rises to 64 μm² per μm³ by 5 eV. The sphere's plasmon needs ε₁ near −3.5 and a small ε₂.", "From 3.24 eV to 4.27 eV, ε₁ is negative for one polarisation and positive for another, and that is the widest of several such stretches. But to count as hyperbolic it has to be larger in size than ε₂ in both, and no such range is 0.05 eV wide. Within that stretch it comes nearest at 3.84 eV, where ε is 0.95 + 8.6i across c and −2.3 + 9.8i along c."]}, "run_times": {"this_property": ["r²SCAN single point with independent-particle optics (10 atoms, 448 k-points, 112-point k-mesh for the optics, 188 bands, k·p interpolation between the k-points, spin-polarised): 60 s on 16 vCPUs (AMD EPYC)."]}}